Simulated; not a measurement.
{"formula": "La3RuSi3", "space_group": "C2/m", "property": "orbital make-up of the electronic states", "method": {"name": "r²SCAN, with Löwdin's projections of the states", "program": "our DFT code", "known_error": "In our tests on 61 crystals, our DFT code and VASP agreed within 0.05 eV on a centre and 1 point on a share nine times in ten, but another choice of orbitals often changes a share by 10 to 60% of itself, and typically moves a centre by 0.1 eV, or by 0.3 for an early metal's d and 0.7 for a metal's p."}, "notes": ["Our DFT code projects the states on free atoms' orbitals, made orthogonal by Löwdin's method, and our own script averages over energy, so counts and shares are approximate.", "A shell's centre is the mean energy of the middle 80% of its filled states, over all its element's atoms, and its marks are the means around their 10% and 90% points. Its count includes its share of the bonds, so a formally empty shell has one too.", "Energies are from the Fermi level, and states are counted down to −12 eV, or −17 for La 5d and Si 3p. A shell may have gaps between its marks, so its centre is a mean and needn't be a level. Weight in a distant band can pull a mark far out, and the centre too.", "Densities of states are of both spins, and are converged to about 5%, except beside narrow peaks and in dips. Those at the Fermi level are averaged over about 0.1 eV, so beside a steep edge they take in its tail.", "The rest of the states lies in shells that aren't named, such as most elements' outer s, or in no orbital, as between the atoms. Most metals' empty p shells aren't projected on, so their neighbours' counts and shares take in part of that weight.", "The d shell of La is wide enough to take in part of the neighbours' states, so its weight in the filled states and at the Fermi level can be too high.", "The f shell of La is empty in the free atom, so its count is mixed in from other states, and its weight in the filled states and at the Fermi level depends much on the projection.", "The remaining notes are on the crystal's structure and ground state.", "r²SCAN can give a metal moments that are too large, or that the real one lacks, and can choose the wrong order."], "caution": "The crystal's structure or ground state is in some doubt; see the notes after the results.", "structure": {"cell": {"a": 11.555, "b": 4.371, "c": 14.252, "beta": 112.45}, "sites": [["La", "4i", 0.0218, 0, 0.3789], ["La", "4i", 0.104, 0, 0.9202], ["La", "4i", 0.2494, 0, 0.2256], ["Ru", "4i", 0.2598, 0, 0.5836], ["Si", "4i", 0.3369, 0, 0.4516], ["Si", "4i", 0.4013, 0, 0.9245], ["Si", "4i", 0.434, 0, 0.7572]], "relaxed_in": "r²SCAN", "starting_structure": "a calculated one from the Alexandria database"}, "values": {"filled_shells": {"La 5d": {"electrons_per_atom": 2.2, "centre_eV": -1.99, "lower_mark_eV": -6.5, "upper_mark_eV": -0.3}, "La 4f": {"electrons_per_atom": 0.1, "centre_eV": -1.62, "lower_mark_eV": -4.8, "upper_mark_eV": -0.2}, "Ru 4d": {"electrons_per_atom": 7.4, "centre_eV": -2.4, "lower_mark_eV": -4.5, "upper_mark_eV": -0.8}, "Si 3p": {"electrons_per_atom": 2.7, "centre_eV": -2.59, "lower_mark_eV": -5.3, "upper_mark_eV": -0.9}}, "states_at_the_fermi_level_per_eV_per_atom": 0.42, "mean_states_per_eV_per_atom_in_ranges_from_the_fermi_level": {"−1.5 to 0 eV": 0.73, "−0.3 to 0 eV": 0.65, "0 to 0.3 eV": 0.47, "0 to 1.5 eV": 0.69}, "shares_at_the_fermi_level_percent": {"La 5d": 55, "Si 3p": 16, "Ru 4d": 15, "La 4f": 5, "the rest": 9}, "states_at_the_fermi_level_per_eV_per_atom_of_its_element": {"La 5d": 0.54, "La 4f": 0.052, "Ru 4d": 0.43, "Si 3p": 0.16}}, "ground_state": {"method": "r²SCAN", "program": "our DFT code", "energy_above_hull_meV_per_atom": 44, "magnetic_order": "antiferromagnetic", "kind_of_order_is_decided_in_this_method": false}, "notes_on_the_results": {"notes": ["Within 1.5 eV of the Fermi level the density of states, per eV and atom and averaged over about 0.1 eV, is highest (0.99) at the upper end of that range. Within 1.5 eV of the Fermi level it is lowest (0.41) at +0.05 eV.", "The remaining notes are on the crystal's structure and ground state.", "The magnetic order is undecided, since the lowest states are too close to rank with confidence."]}, "run_times": {"this_property": ["Our DFT code, r²SCAN single point with density of states (28 atoms, 192 k-points, 1,350-point k-mesh for the density of states, spin-polarised): 8.5 min on 16 vCPUs (AMD EPYC)."]}}